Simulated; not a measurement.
{"formula": "HfTi2Ge", "space_group": "Cmcm", "property": "plasma frequency and Fermi velocity", "method": {"name": "r²SCAN", "program": "The DFT code and BoltzTraP2 26.3.1", "known_error": "In our tests on 28 metals, its plasma frequencies missed the measured ones by 13% in the median and were mostly too high, most of all in the magnets Fe and FeSn, at 1.7 and 2.6 times the measured."}, "notes": ["BoltzTraP2 interpolated the bands from 371 irreducible k-points. The sums over the Fermi surface are at 300 K, without spin–orbit coupling. The plasma frequency is Drude's, unscreened. All electrons are taken to have one mean free path λ, which isn't calculated. Correlations that make electrons heavier are left out.", "These are the figures of the magnetic order that is given, and can change much with that order."], "caution": "The crystal's structure or ground state is in some doubt; see the notes after the results.", "values": {"plasma_frequency_eV": 3.35, "rms_fermi_velocity_1e5_m_per_s": 3.28, "resistivity_times_mean_free_path_1e-16_ohm_m2": 15.8, "lowest_plasma_frequency_eV": 1.93, "highest_plasma_frequency_eV": 4.05, "resistivity_times_mean_free_path_along_best_axis_1e-16_ohm_m2": 10.8, "resistivity_times_mean_free_path_along_worst_axis_1e-16_ohm_m2": 53.8}, "structure": {"cell": {"a": 3.831, "b": 19.346, "c": 3.819}, "sites": [["Hf", "4c", 0, 0.1966, 0.25], ["Ti", "4c", 0, 0.5574, 0.25], ["Ti", "4c", 0, 0.941, 0.25], ["Ge", "4c", 0, 0.3397, 0.25]], "relaxed_in": "r²SCAN", "starting_structure": "a calculated one from the Alexandria database"}, "ground_state": {"method": "r²SCAN", "program": "dft", "energy_above_hull_meV_per_atom": 4, "magnetic_order": "antiferromagnetic"}, "notes_on_the_results": {"notes": ["The plasma frequency is 4.05 eV along c, 3.68 along a and 1.93 along b, with a root mean square of 3.35. On their own k-mesh, these sums have 0.71 states per eV and atom at the Fermi level.", "The resistivity times λ is 10.8 × 10⁻¹⁶ Ω m² along c, 12.7 along a and 53.8 along b, with a harmonic mean of 15.8.", "The remaining notes are on the crystal's structure and ground state.", "Only some starts reach its moments, and DFT often gives such a metal moments that the real one lacks, so this one's may not be real."]}, "run_times": {"this_property": ["r²SCAN single point with band energies, 5 runs (16 atoms, 320 k-points, spin-polarised): from 52 s (bands at 68 k-points) to 1.9 min (bands at 320 k-points) on 16 vCPUs (AMD EPYC), summing to 7.5 min.", "BoltzTraP2, band interpolation and Boltzmann transport, 3 runs (16 atoms, 24 bands): from 5 s (68 irreducible k-points) to 7 s (371 irreducible k-points) on 4 vCPUs (AMD EPYC), summing to 17 s.", "Together these used 2.0 vCPU-hours."]}}